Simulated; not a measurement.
{"formula": "Sr2PdCuGa4", "space_group": "Amm2", "property": "orbital make-up of the electronic states", "method": {"name": "r²SCAN, with Löwdin's projections of the states", "program": "our DFT code", "known_error": "In our tests on 61 crystals, our DFT code and VASP agreed within 0.05 eV on a centre and 1 point on a share nine times in ten, but another choice of orbitals often changes a share by 10 to 60% of itself, and typically moves a centre by 0.1 eV, or by 0.3 for an early metal's d and 0.7 for a metal's p."}, "notes": ["Our DFT code projects the states on free atoms' orbitals, made orthogonal by Löwdin's method, and our own script averages over energy, so counts and shares are approximate.", "A shell's centre is the mean energy of the middle 80% of its filled states, over all its element's atoms, and its marks are the means around their 10% and 90% points. Its count includes its share of the bonds, so a formally empty shell has one too.", "Energies are from the Fermi level, and states are counted down to −12 eV, or −17 for Ga 4s and Ga 4p. A shell may have gaps between its marks, so its centre is a mean and needn't be a level. Weight in a distant band can pull a mark far out, and the centre too.", "Densities of states are of both spins, and are converged to about 5%, except beside narrow peaks and in dips. Those at the Fermi level are averaged over about 0.1 eV, so beside a steep edge they take in its tail.", "The rest of the states lies in shells that aren't named, such as most elements' outer s, or in no orbital, as between the atoms. Most metals' empty p shells aren't projected on, so their neighbours' counts and shares take in part of that weight.", "The empty d shell of Sr is projected on for the shares, and not for the counts.", "The d shell of Sr is wide enough to take in part of the neighbours' states, so its weight at the Fermi level can be too high."], "values": {"filled_shells": {"Pd 4d": {"electrons_per_atom": 9.3, "centre_eV": -3.58, "lower_mark_eV": -5.0, "upper_mark_eV": -2.2}, "Cu 3d": {"electrons_per_atom": 9.7, "centre_eV": -3.49, "lower_mark_eV": -4.2, "upper_mark_eV": -2.7}, "Ga 4s": {"electrons_per_atom": 1.3, "centre_eV": -6.16, "lower_mark_eV": -8.9, "upper_mark_eV": -1.6}, "Ga 4p": {"electrons_per_atom": 2.5, "centre_eV": -2.61, "lower_mark_eV": -6.8, "upper_mark_eV": -0.4}}, "states_at_the_fermi_level_per_eV_per_atom": 0.41, "mean_states_per_eV_per_atom_in_ranges_from_the_fermi_level": {"−1.5 to 0 eV": 0.47, "−0.3 to 0 eV": 0.44, "0 to 0.3 eV": 0.38, "0 to 1.5 eV": 0.34}, "shares_at_the_fermi_level_percent": {"Ga 4p": 52, "Sr 4d": 25, "Ga 4s": 7, "Pd 4d": 6, "Cu 3d": 3, "the rest": 7}, "states_at_the_fermi_level_per_eV_per_atom_of_its_element": {"Sr 4d": 0.4, "Pd 4d": 0.2, "Cu 3d": 0.1, "Ga 4s": 0.059, "Ga 4p": 0.43}}, "structure": {"cell": {"a": 7.211, "b": 4.151, "c": 11.405}, "sites": [["Sr", "2a", 0, 0, 0], ["Sr", "2b", 0.5, 0, 0.1018], ["Pd", "2a", 0, 0, 0.2744], ["Cu", "2b", 0.5, 0, 0.8263], ["Ga", "4c", 0.1965, 0, 0.7242], ["Ga", "4c", 0.317, 0, 0.3811]], "relaxed_in": "r²SCAN", "starting_structure": "a calculated one from the Open Quantum Materials Database"}, "ground_state": {"method": "r²SCAN", "program": "our DFT code", "energy_above_hull_meV_per_atom": 42, "magnetic_order": "none"}, "notes_on_the_results": {"notes": ["Within 1.5 eV of the Fermi level the density of states, per eV and atom and averaged over about 0.1 eV, is highest (0.60) at −1.15 eV. Within 1.5 eV of the Fermi level it is lowest (0.28) at +0.95 eV."]}, "run_times": {"this_property": ["Our DFT code, r²SCAN single point with density of states, 2 runs (8 atoms, 405 k-points, 2,601-point k-mesh for the density of states): 47 to 53 s each on 16 vCPUs (AMD EPYC).", "Of these, the runs added for the analysis of the shells (methods run: r²SCAN) used 13 vCPU-minutes.", "Of these, the runs added for the analysis of the Fermi level (methods run: r²SCAN) used 14 vCPU-minutes.", "A calculation may also rest on runs that weren't added for it."]}}